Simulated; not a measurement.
{"formula": "ScInS2", "space_group": "R3m", "property": "shifts of the vibrations at Γ with pressure", "method": {"name": "harmonic modes at Γ, from force constants by perturbation theory in r²SCAN, in cells with 2% less and more volume, with the shape and atoms relaxed", "program": "The DFT code, with our own scripts for the modes and their slopes", "known_error": "In our tests on 14 insulators without moments, half of 62 measured slopes, all under 10 cm⁻¹ per GPa, were met within 0.4, and nine in ten within 1.1."}, "notes": ["A Grüneisen parameter is −d ln ν/d ln V, and a slope is that times the frequency over the bulk modulus, both at zero pressure and 0 K.", "Under 50 cm⁻¹ neither a Grüneisen parameter nor a slope counts as a value, since a small error in the forces can change them much.", "In our tests, two codes' Grüneisen parameters differed by up to 0.15 for lines above 170 cm⁻¹, and mostly by up to 0.4 for those from 90 to 150, and none under 90 was compared. For a line near 90 cm⁻¹ that pressure softens fast, they were −5.9 and −4.4.", "Polar modes are taken at their transverse frequencies.", "Wavevectors q are in the reciprocal axes of the conventional cell."], "caution": "Some of these results are doubtful; see the notes after them.", "values": {"highest_mode_slope_cm-1_per_GPa": 4.4, "highest_mode_gruneisen_parameter": 0.63, "least_gruneisen_parameter_of_modes_from_50_cm-1": null, "modes": [{"frequency_cm-1": 39, "symmetry": "E", "allowed_in": "Raman and infrared", "gruneisen_parameter": null, "slope_cm-1_per_GPa": null, "kinetic_energy_and_motion": "In 49%, S 29%, Sc 22%"}, {"frequency_cm-1": 50, "symmetry": "A1", "allowed_in": "Raman and infrared", "gruneisen_parameter": null, "slope_cm-1_per_GPa": null, "kinetic_energy_and_motion": "S 49%, In 45%"}, {"frequency_cm-1": 205, "symmetry": "E", "allowed_in": "Raman and infrared", "gruneisen_parameter": 1.98, "slope_cm-1_per_GPa": 9.1, "kinetic_energy_and_motion": "S 90%"}, {"frequency_cm-1": 223, "symmetry": "E", "allowed_in": "Raman and infrared", "gruneisen_parameter": null, "slope_cm-1_per_GPa": null, "kinetic_energy_and_motion": "S 53%, Sc 47%; stretches Sc–S"}, {"frequency_cm-1": 285, "symmetry": "A1", "allowed_in": "Raman and infrared", "gruneisen_parameter": 0.85, "slope_cm-1_per_GPa": 5.5, "kinetic_energy_and_motion": "S 98%"}, {"frequency_cm-1": 314, "symmetry": "A1", "allowed_in": "Raman and infrared", "gruneisen_parameter": 0.63, "slope_cm-1_per_GPa": 4.4, "kinetic_energy_and_motion": "Sc 72%, S 25%; stretches Sc–S"}], "bulk_modulus_GPa": 44, "percent_change_of_axes_for_1_percent_of_volume": {"a": 0.33, "c": 0.35}}, "structure": {"cell": {"a": 3.733, "c": 22.582}, "sites": [["Sc", "3a", 0, 0, 0], ["In", "3a", 0, 0, 0.1703], ["S", "3a", 0, 0, 0.396], ["S", "3a", 0, 0, 0.6016]], "relaxed_in": "r²SCAN", "starting_structure": "a calculated one from the Alexandria database"}, "ground_state": {"method": "r²SCAN", "program": "dft", "energy_above_hull_meV_per_atom": 57, "magnetic_order": "none"}, "notes_on_the_results": {"notes": ["The lines at 50 and 223 cm⁻¹ move too unevenly on the two sides to have a single slope. Squeezing and stretching give Grüneisen parameters of 11.32 and −1.88 at 50 cm⁻¹; 0.71 and −0.09 at 223 cm⁻¹. Any other figure for such a line is the mean of the two sides', and counts as no value.", "Its harmonic spectrum, by frozen waves, has a mode of 38i cm⁻¹ at q = (1/4, 1/4, 0), so the crystal may distort at 0 K, and all of this is for the undistorted structure.", "The remaining notes are on the crystal's structure and ground state.", "Another structure of this formula, one built by analogy with a form of TlScS₂, in space group P6_3/mmc, lies 15 meV per atom below the crystal.", "At its size, the gap in r²SCAN is typically 20 to 40% too narrow, by our tests, and can be under half the real one."]}, "run_times": {"this_property": ["r²SCAN relaxation in a fixed cell, 7 runs (4 atoms, 400 k-points): from 8 s (1 step) to 19 s (5 steps) on 4 vCPUs (AMD EPYC), summing to 94 s.", "r²SCAN DFPT Γ-point phonons with their ground state, 3 runs (4 atoms, 196 k-points): 17 to 22 s each on 4 vCPUs (AMD EPYC), summing to 59 s.", "Together these used 10 vCPU-minutes."]}}